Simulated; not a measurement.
{"formula": "HfZrO4", "space_group": "Cmmm", "property": "a dopant's or impurity's charge states, levels and formation energy", "of": {"defect": "Sb on Hf's site"}, "series": ["Guests on Hf's site in HfZrO4 (Cmmm)", "Sb on Hf's site in different crystals"], "results": {"r²SCAN": {"method": {"name": "r²SCAN supercell at one k-point, searched from several starting structures in PBEsol, corrected for its size, and set against HSE06's band edges, with the energies of the states that are stable or nearly so from a larger supercell of 144 atoms", "program": "VASP 6.6.1 for the supercells and the alignment of the band edges, and our DFT code for the host's permittivities, gap in HSE06 and competing phases, with our own scripts for the search, the relaxations and the size correction", "known_error": "As it's run here, 16 levels of single donors were 0.12 eV from measured ones on average, or 39% of their mean depth. It gave no value for 4 more, which may be the harder ones. The tests of the method as it's run here weren't blind: the calculation, and our rules for which values count, were refined after results on those cases had been seen, though nothing was fitted to them. With earlier builds and no larger supercell, a blind test missed our pass mark on 20 donors, whose depths were 0.15 eV from measured ones on average (75% of the mean depth). Formation energies were checked only for 8 interstitial 3d metals in Si, and were 0.43 eV (16%) from measured ones on average, and mostly too low.", "formation_energies": "They are VASP's, all lowered by 0.20 eV, which is our DFT code's difference from it on single points at a charge of +1, each with its own elements. That is because VASP's PAW files here are lighter. At a charge of −1 the shifted energy still lies about 0.18 eV below our DFT code's."}, "values": {"host_band_gap_in_HSE06_eV": 5.3, "stable_charges": [1, -1], "transition_levels": [{"charges": "+1/-1", "above_valence_band_eV": 3.35, "below_conduction_band_eV": 1.94}], "formation_energy_with_fermi_level_at_valence_band_top_eV": {"+1": -2.79, "0": 0.95, "-1": 3.92}, "formation_energy_with_fermi_level_in_mid_gap_eV": -0.14, "growth_for_these_energies": {"favours_the_defect": "most", "chemical_potentials_from_elements_at_0_K_eV": {"Sb": -0.57, "Hf": -7.48}, "in_equilibrium_with": ["the phases into which the crystal would decompose, in its place", "solid SbO₂ from the Materials Project", "solid HfO₂ from the Materials Project"]}, "capture_of_a_carrier": {"charge_before": -1, "captures": "hole", "zero_phonon_line_eV": 2.97, "relaxation_energy_eV": 1.1, "mean_phonon_energy_meV": 68, "huang_rhys_factor": 16.2, "classical_barrier_to_nonradiative_capture_eV": 0.8, "emission_peak_if_radiative_eV": 1.87, "emission_width_at_300_K_eV": 0.69}}, "bader_charges": {"method": "Bader's partition of r²SCAN's density in our DFT code, on VASP's structures and spins, in units of e. They are usually much smaller than formal charges.", "by_the_cell's_charge": {"+1": {"guest": 3.1, "atom_that_it_replaces": 2.75, "nearest_neighbours": [{"element": "O", "count": 6, "mean_charge": -1.34, "in_the_perfect_crystal": -1.37}]}, "−1": {"guest": 2.09, "atom_that_it_replaces": 2.75, "nearest_neighbours": [{"element": "O", "count": 6, "mean_charge": -1.33, "in_the_perfect_crystal": -1.37}]}}}, "second_code": {"method": "Our DFT code repeated the stable states in r²SCAN as single points on VASP's structures and spins, with its own PAW files and its own energies of the elements. It then searched each for a lower electronic state, with the spin free and the atoms held. The structures, the band edges, any change in a larger supercell and any hydrogen-like estimate are taken from the first calculation, so those aren't checked.", "levels_above_valence_band": {"(+1/−1)": {"VASP_eV": 3.35, "dft_eV": 3.44, "difference_as_percent_of_the_gap": 1.7}}, "formation_energy_from_the_elements_in_mid_gap": {"VASP_eV": 6.98, "dft_eV": 6.77, "difference_as_percent": -2.9}, "search_by_charge": {"+1": "It found no state more than 0.05 eV lower.", "−1": "It found no state more than 0.05 eV lower."}}, "g0w0": {"method": "Our DFT code ran G₀W₀ from r²SCAN, without spin–orbit coupling, on the host's own cell, with a k-mesh of 5×3×3, and on the defect's closed shells, with the supercell's 72 sites and one k-point. A closed shell's quasiparticle gives the level with the atoms held, and our own code corrects that for the cell's size, taking its charge as a point. VASP's energy of the relaxation that follows is added where an electron leaves, and subtracted where one arrives. A level that takes several electrons at once is the mean of its steps. These levels weren't converged in the cell's size or checked against measurements, and a d or f level can depend strongly on the functional from which G₀W₀ starts.", "host's_gap_eV": 5.73, "levels": {"(+1/−1)": {"r²SCAN's_level_as_percent_of_HSE06's_gap": 63, "G₀W₀'s_level_above_its_valence_band_eV": 3.54, "as_percent_of_its_gap": 62, "steps": [{"from_charge": 1, "to_charge": 0, "G₀W₀'s_level_with_the_atoms_held_eV": 5.11, "r²SCAN's_relaxation_energy_eV": 0.98, "change_in_a_larger_supercell_eV": -0.03}, {"from_charge": -1, "to_charge": 0, "G₀W₀'s_level_with_the_atoms_held_eV": 1.93, "r²SCAN's_relaxation_energy_eV": 1.1, "change_in_a_larger_supercell_eV": -0.04}]}}}}, "HSE06": {"method": {"name": "HSE06 supercell at one k-point, with the atoms relaxed from where r²SCAN left them after a search in PBEsol, and corrected for its size, with r²SCAN's changes of energy in a larger supercell of 144 atoms", "program": "Our DFT code, after the semilocal runs in VASP 6.6.1, with our own scripts for the search, the relaxations and the size correction", "known_error": "As it's run here, 19 levels of single donors were 0.10 eV from measured ones on average, or 32% of their mean depth. It gave no value for 1 more, which may be the harder ones. The tests of the method as it's run here weren't blind: the calculation, and our rules for which values count, were refined after results on those cases had been seen, though nothing was fitted to them. With an earlier build of VASP, no larger supercell and the atoms held, a blind test missed our pass mark on 20 donors, whose depths were 0.13 eV from measured ones on average (59% of the mean depth)."}, "values": {"host_band_gap_eV": 5.36, "stable_charges": [1, -1], "transition_levels": [{"charges": "+1/-1", "above_valence_band_eV": 3.46, "below_conduction_band_eV": 1.89}]}}, "DD-RSH-CAM": {"method": {"name": "DD-RSH-CAM supercell at one k-point, with the atoms relaxed from where r²SCAN left them after a search in PBEsol, and corrected for its size, with r²SCAN's changes of energy in a larger supercell of 144 atoms", "program": "Our DFT code, after the semilocal runs in VASP 6.6.1, with our own scripts for the search, the relaxations and the size correction", "known_error": "As it's run here, 20 levels of single donors were 0.15 eV from measured ones on average, or 50% of their mean depth, and mostly too deep. The tests of the method as it's run here weren't blind: the calculation, and our rules for which values count, were refined after results on those cases had been seen, though nothing was fitted to them. With an earlier build of VASP, no larger supercell and the atoms held, a blind test missed our pass mark on 17 donors, whose depths were 0.19 eV from measured ones on average (79% of the mean depth)."}, "values": {"host_band_gap_eV": 6.52, "stable_charges": [1, -1], "transition_levels": [{"charges": "+1/-1", "above_valence_band_eV": 4.32, "below_conduction_band_eV": 2.21}]}}}, "agreement": "The functionals r²SCAN, HSE06 and DD-RSH-CAM agree that this defect can turn positive (a donor level) or negative (an acceptor level), and that it is stable at a charge of +1 and −1. A level counts here however deep it is, and needn't dope the crystal. The one level that can be compared is (+1/−1): r²SCAN, HSE06 and DD-RSH-CAM put it 63%, 65% and 66% of the way up their gaps, and differ by 3% of the gap. These results aren't independent: the hybrids start from r²SCAN's structures and spins, or from each other's, and try no other charge, and r²SCAN takes HSE06's band edges.", "formation_energy_from_the_elements_in_mid_gap": {"about": "The guest comes from its element at 0 K, and any atom that it replaces returns to its own, so no compound limits their chemical potentials. The Fermi level is in the middle of HSE06's gap, and each method has its own lowest charge there. The elements have r²SCAN's structures and magnetic orders in each method, but for weak moments and moves worth under 0.05 eV, and any change that r²SCAN found in a larger supercell is added in each. Unless it's noted otherwise, the r²SCAN and rev-vdW-DF2 values are VASP's, shifted by our DFT code's difference from it on single points in r²SCAN. The HSE06 value comes from the same code and supercells as its levels, with no dispersion forces. The rev-vdW-DF2 value comes from single points in VASP on r²SCAN's structures and spins, at each charge within 0.5 eV of the lowest in r²SCAN. HSE06's and rev-vdW-DF2's formation energies haven't been checked against measurements. HSE06's value rests on elemental Hf, and a hybrid is poorly suited to a metal with partly filled d bands. The shift of VASP's values is 0.20 eV downwards.", "r²SCAN": {"program": "VASP, shifted towards our DFT code", "charge": 1, "energy_eV": 6.77}, "HSE06": {"program": "our DFT code", "charge": 1, "energy_eV": 6.76, "by_charge_with_fermi_level_at_valence_band_top_eV": {"+1": 4.09, "−1": 11.01}}, "rev-vdW-DF2": {"program": "VASP, shifted towards our DFT code", "charge": 1, "energy_eV": 6.67}, "agreement": {"on_the_sign": "they agree", "spread_eV": 0.1, "spread_as_percent_of_the_mean_size": 1}}, "explaining_quantities": {"about": "These are for the first supercell, and the charges that came out stable, except those whose energy is only an estimate. Each functional relaxes from the last one's structure, and stops once it's predicted to gain under 8 meV more (16 in r²SCAN, after its first step), so distances may be a few hundredths of an Å off its own minimum, or still the last one's. One k-point can split bonds that should be equal, by as much as 6% for a soft centre in a narrow gap, and so a splitting of that size doesn't show a real distortion. A guest's move off its site may be false too. Orbitals are Kohn–Sham ones at the supercell's one k-point, which misses the band edges, and count from that functional's own valence-band top with no correction for the cell's charge, so they aren't transition levels. The nearest atoms needn't all be bonded.", "host_band_edges_on_r²SCAN's_structure_with_the_mean_potentials_aligned": {"r²SCAN": {"valence_band_top_eV": 0.0, "conduction_band_bottom_eV": 4.17}, "HSE06": {"valence_band_top_eV": -0.7, "conduction_band_bottom_eV": 4.59}}, "host_static_permittivity_in_r²SCAN_principal_values": [27.3, 30.3, 32.2], "r²SCAN": {"moments_and_shares": "within VASP's atomic spheres", "nearest_atoms_of_the_replaced_atom_Å": {"O": [2.08, 2.08, 2.09, 2.09, 2.09, 2.09]}, "by_charge": {"+1": {"nearest_atoms_Å": {"O": [2.0, 2.0, 2.01, 2.01, 2.01, 2.01]}, "guest_off_its_site_Å": 0.0, "largest_move_of_a_host_atom_Å": 0.09, "the_cell's_moment_μB": 0, "highest_filled_orbital": {"eV": -0.13, "percent_on_the_guest": 0}, "lowest_empty_orbital": {"eV": 3.68, "percent_on_the_guest": 24}}, "-1": {"no_atom_moved_in_this_functional": true, "nearest_atoms_Å": {"O": [2.17, 2.22, 2.24, 2.24, 2.27, 2.27]}, "guest_off_its_site_Å": 0.02, "largest_move_of_a_host_atom_Å": 0.19, "the_cell's_moment_μB": 0, "highest_filled_orbital": {"eV": 1.7, "percent_on_the_guest": 30}, "lowest_empty_orbital": {"eV": 4.4, "percent_on_the_guest": 0}}}}, "HSE06": {"moments_and_shares": "Hirshfeld's and Voronoi's, in our DFT code", "nearest_atoms_of_the_replaced_atom_Å": {"O": [2.09, 2.09, 2.1, 2.1, 2.1, 2.1]}, "by_charge": {"+1": {"nearest_atoms_Å": {"O": [2.0, 2.0, 2.0, 2.0, 2.0, 2.0]}, "guest_off_its_site_Å": 0.0, "largest_move_of_a_host_atom_Å": 0.1, "the_cell's_moment_μB": 0, "highest_filled_orbital": {"eV": -0.13, "percent_on_the_guest": 0}, "lowest_empty_orbital": {"eV": 4.92, "percent_on_the_guest": 17}}, "-1": {"nearest_atoms_Å": {"O": [2.18, 2.23, 2.24, 2.24, 2.27, 2.27]}, "guest_off_its_site_Å": 0.02, "largest_move_of_a_host_atom_Å": 0.18, "the_cell's_moment_μB": 0, "highest_filled_orbital": {"eV": 1.98, "percent_on_the_guest": 27}, "lowest_empty_orbital": {"eV": 5.54, "percent_on_the_guest": 0}}}}, "DD-RSH-CAM": {"moments_and_shares": "Hirshfeld's and Voronoi's, in our DFT code", "nearest_atoms_of_the_replaced_atom_Å": {"O": [2.09, 2.09, 2.09, 2.09, 2.1, 2.1]}, "by_charge": {"+1": {"nearest_atoms_Å": {"O": [1.98, 1.98, 1.99, 1.99, 2.0, 2.0]}, "guest_off_its_site_Å": 0.0, "largest_move_of_a_host_atom_Å": 0.12, "the_cell's_moment_μB": 0, "highest_filled_orbital": {"eV": -0.14, "percent_on_the_guest": 0}, "lowest_empty_orbital": {"eV": 6.19, "percent_on_the_guest": 15}}, "-1": {"nearest_atoms_Å": {"O": [2.19, 2.23, 2.24, 2.24, 2.27, 2.27]}, "guest_off_its_site_Å": 0.02, "largest_move_of_a_host_atom_Å": 0.19, "the_cell's_moment_μB": 0, "highest_filled_orbital": {"eV": 2.27, "percent_on_the_guest": 29}, "lowest_empty_orbital": {"eV": 6.7, "percent_on_the_guest": 0}}}}}, "structure": {"host": {"relaxed_in": "r²SCAN", "relaxed_by": "our DFT code", "cell": {"a": 6.855, "b": 6.871, "c": 3.238}, "sites": [["Hf", "2a", 0, 0, 0], ["Zr", "2c", 0.5, 0, 0.5], ["O", "4g", 0.3043, 0, 0], ["O", "4j", 0, 0.1935, 0.5]], "starting_structure": "a calculated one from the Materials Project"}, "defect_in_r²SCAN": {"supercell_vectors_Å": [[6.855, -6.871, 0.0], [-6.855, -6.871, 0.0], [0.0, 0.0, -9.715]], "the_16_nearest_atoms_from_the_guest_by_charge_Å": {"+1": [["O", -2.0, 0.0, 0.0], ["O", 2.0, 0.0, 0.0], ["O", 0.0, 1.29, 1.53], ["O", 0.0, -1.29, 1.53], ["O", 0.0, 1.29, -1.54], ["O", 0.0, -1.29, -1.54], ["Hf", 0.0, 0.0, 3.25], ["Hf", 0.0, 0.0, -3.26], ["O", -1.34, -3.44, 0.0], ["O", 1.35, 3.44, 0.0], ["O", 1.35, -3.44, 0.0], ["O", -1.35, 3.44, 0.0], ["Zr", 3.43, 0.0, 1.63], ["Zr", -3.43, 0.0, 1.63], ["Zr", -3.43, 0.0, -1.63], ["Zr", 3.43, 0.0, -1.63]], "-1": [["O", -2.17, 0.02, 0.0], ["O", 2.22, 0.02, 0.0], ["O", 0.01, 1.39, -1.75], ["O", 0.01, 1.39, 1.76], ["O", 0.01, -1.39, -1.79], ["O", 0.01, -1.39, 1.8], ["Hf", 0.02, 0.01, -3.25], ["Hf", 0.02, 0.01, 3.25], ["O", -1.32, -3.41, 0.0], ["O", 1.37, -3.41, 0.0], ["O", -1.33, 3.43, 0.0], ["O", 1.37, 3.43, 0.0], ["Zr", -3.43, 0.01, -1.62], ["Zr", -3.43, 0.01, 1.63], ["Zr", 0.02, -3.44, -1.63], ["Zr", 0.02, -3.44, 1.63]]}}}, "notes": {"on all the methods": ["Charges from +1 to −1 were calculated, in a supercell of 72 atoms whose images lie 9.7 Å apart. There, at one mean-value k-point, away from Γ, VASP relaxed 23 defect structures with PBEsol, and then, with r²SCAN, the best at each charge that the defect held. A relaxation stops, often at its first step in the second functional, once it is predicted to gain under 4 meV more in the first or 8 meV in the second (16 after its first step), and that gain is counted. One that runs out of steps may have up to 50 meV left. The size correction (after Kumagai and Oba) uses a static permittivity of 27 to 32 by axis. Of the structures in PBEsol, 12 began from random distortions, at charges of +1, 0 and −1. Where PBEsol left other forms near the best there, the lowest few were relaxed in r²SCAN too. That stage found no clearly lower state that is counted.", "Only the nearest neighbours are listed, so longer bonds may be left out.", "Every value leaves out spin–orbit coupling, which in r²SCAN hardly changes the host's gap.", "The host was relaxed with its symmetry kept. On a coarser k-mesh that both codes took, VASP's gap with the supercell's PAW files differs from our DFT code's in HSE06 by −0.014 eV (−0.3%), and in DD-RSH-CAM by −0.007 eV (−0.1%).", "DD-RSH-CAM's share of exact exchange comes from the electronic permittivity in r²SCAN, and wasn't made self-consistent. Fitted to the screening in the random-phase approximation on r²SCAN's bands, its inverse range is 1.44 Å⁻¹.", "The search can still miss a lower structure. In 91 settled defects of a random sample, twelve further random starting structures at each charge that they held lowered the least energy at some Fermi level by over 0.1 eV in 11, in r²SCAN's first supercell. The median of those falls was 0.4 eV (17% of the gap), and the largest 1.9 eV. Counting unstable charges too, 27 of 424 states fell by over 0.1 eV. This record's values include no such further random structures.", "To scale any error here, 0.1 eV is 1.9% of this crystal's gap in HSE06. The tests and other runs of ours that the methods' notes cite mostly used earlier builds of the programs."], "on r²SCAN": ["Aligned by the mean electrostatic potential, HSE06's valence-band top lies 0.70 eV below r²SCAN's, and its conduction-band bottom 0.42 eV above r²SCAN's, whose gap is 4.17 eV with the supercell's settings. Unless it is said below, a deep level stays put while those edges move, so its depth changes by that edge's shift.", "With r²SCAN, VASP also relaxed the states that are stable or nearly so in a larger supercell, of 144 atoms whose images lie 13.7 Å apart, and corrected them likewise. That changed their energies by −0.02 eV at +1, −0.04 eV at 0 and −0.08 eV at −1. The results include those changes, while the structures and the relaxation that follows a capture are the first cell's. Any other charge takes the change of the nearest one that was repeated. Counting from the valence-band top, the first cell alone gave (+1/−1) at 3.39 eV.", "The level (+1/−1) takes more than one electron at once (negative U), and there the charge 0 lies 0.39 eV higher.", "At a charge of +1, it has 6 O at 2.01 Å, where Hf had 6 O at 2.09 Å. At a charge of −1, it has 6 O at 2.17 to 2.27 Å, where Hf had 6 O at 2.09 Å.", "These energies put the crystal 53 meV per atom above its competing phases of other formulas, so it is taken as level with them, which narrows the chemical potentials' range or fixes them.", "At a charge of −1 the defect can capture a hole from the valence-band top, which frees 2.97 eV. The atoms then move, by 1.4 amu^½ Å in mass-weighted distance, and give 1.10 eV to phonons, so the emission peaks at 1.87 eV. Of that relaxation, 0.34 eV is the correction for the cell's size, mostly for the ions' polarisation beyond it. The motion and its forces are only those within the cell. By the forces that set off that motion, the phonons' mean energy is 68 meV, and so the Huang–Rhys factor is 16. That makes the band 0.64 eV wide at half its height in the cold, and 0.69 eV at 300 K. The two states' parabolas cross 0.80 eV up, which is the classical barrier to capture without light. Any error in HSE06's gap passes into these energies. This capture is at the level (0/−1), 2.97 eV above the valence-band top and 2.33 eV below the conduction-band bottom. That isn't among the levels above, since the state at a charge of 0 misses being stable by 0.39 eV where it comes nearest. In that state, with one unpaired electron and 31% of the atoms' spin on one Sb, it has 6 O at 2.12 Å, where Hf had 6 O at 2.09 Å. Stiff modes rule the phonons' mean energy, so the Huang–Rhys factor is a lower bound. The hole is taken from its band's edge, though by this method it first traps itself in this crystal, by 0.34 eV, which would lower the zero-phonon line by as much. In our tests of an earlier version of this method in GaN, emission peaks were 0.15 to 0.9 eV too low, or 4 to 26% of its gap.", "O₂ is taken as no richer than at 1000 K and 1 bar, and all else is at 0 K. With the Fermi level less than 2.79 eV above the valence-band top, or less than 1.38 eV below the conduction-band bottom, its energy is below zero, so it would form until it had pushed the Fermi level back. No growth is in equilibrium with so unstable a crystal. ", "HSE06 often makes so wide a gap too narrow, by a few tenths of an eV or, in the widest, by over 2 eV, so levels may lie further from one edge or both than is given, and one just inside the true gap may be missed. The edges' error also passes into the formation energies of charged states, and of those with a shallow or localised carrier.", "The chemical potentials rest on energies at 0 K in r²SCAN, by our DFT code, of the elements, the host and any competing phases, each relaxed within its symmetry and searched for lower magnetic states in small cells. Those phases were picked from lists of known and predicted crystals by earlier calculations and learned potentials' estimates, so one may have been missed. Unmeasured cells that seem to be only the host with a little of the guest weren't counted.", "The formation energy depends only on the difference between the two chemical potentials, and other pairs may give the same."], "on HSE06": ["Our DFT code then relaxed the perfect cell and three of the defect's structures in HSE06, on the same lattice. The perfect cell's atoms moved by up to 0.01 Å, which gained 0.09 eV, and the defect's structures were given the same moves beforehand. The valence-band top and the gap of 5.36 eV are HSE06's by our DFT code for the crystal's own cell, whose atoms were relaxed likewise, but on a k-mesh and with its symmetry kept. That widened the gap by 0.06 eV.", "At each structure's end our DFT code searched for a lower electronic state, with the net spin free. The atoms were held in that search, so it can miss a state that is lower only once they have moved. For the states that count it found none more than 0.03 eV lower.", "With r²SCAN, VASP also relaxed the states that are stable or nearly so in a larger supercell, of 144 atoms whose images lie 13.7 Å apart, and corrected them likewise. That changed their energies by −0.02 eV at +1, −0.04 eV at 0 and −0.08 eV at −1. HSE06 wasn't run in that cell, and its energies at those charges are given the same changes. Any other charge takes the change of the nearest one that was repeated.", "As the Fermi level rises through the gap, the defect's charge goes from +1 to −1. (+1/−1) lies 3.46 eV above the valence-band top and 1.89 eV below the conduction-band bottom. It takes more than one electron at once (negative U), and there the charge 0 lies 0.48 eV higher.", "Counting from the valence-band top, the study from r²SCAN's energies, in HSE06's gap of 5.30 eV on r²SCAN's structure, has (+1/−1) at 3.35 eV.", "At a charge of +1, it has 6 O at 2.00 Å, where Hf had 6 O at 2.10 Å. At a charge of −1, it has 6 O at 2.18 to 2.27 Å, where Hf had 6 O at 2.10 Å.", "The defect's own relaxation in HSE06 gained 0.01 eV at +1, 0.01 eV at 0 and 0.00 eV at −1.", "The following capture's numbers are only for information, and aren't settled, since one of its two states isn't counted as stable. At a charge of −1 the defect can capture a hole from the valence-band top, which frees 2.98 eV. The atoms then move, by 1.4 amu^½ Å in mass-weighted distance, and give 1.24 eV to phonons, so the emission peaks at 1.74 eV. Of that relaxation, 0.35 eV is the correction for the cell's size, mostly for the ions' polarisation beyond it. The motion and its forces are only those within the cell. By the forces that set off that motion, the phonons' mean energy is 70 meV, and so the Huang–Rhys factor is 18. That makes the band 0.69 eV wide at half its height in the cold, and 0.74 eV at 300 K. The two states' parabolas cross 0.61 eV up, which is the classical barrier to capture without light. Any error in HSE06's gap passes into these energies. This capture is at the level (0/−1), 2.98 eV above the valence-band top and 2.37 eV below the conduction-band bottom. That isn't among the levels above, since the state at a charge of 0 misses being stable by 0.48 eV where it comes nearest. In that state, with one unpaired electron, it has 6 O at 2.12 Å, where Hf had 6 O at 2.10 Å.", "HSE06 often makes so wide a gap too narrow, by a few tenths of an eV or, in the widest, by over 2 eV, so levels may lie further from one edge or both than is given, and one just inside the true gap may be missed."], "on DD-RSH-CAM": ["Our DFT code then relaxed the perfect cell and three of the defect's structures in DD-RSH-CAM, on the same lattice. The perfect cell's atoms moved by up to 0.02 Å, which gained 0.13 eV, and the defect's structures were given the same moves beforehand. The valence-band top and the gap of 6.52 eV are DD-RSH-CAM's by our DFT code for the crystal's own cell, whose atoms were relaxed likewise, but on a k-mesh and with its symmetry kept. That widened the gap by 0.09 eV. DD-RSH-CAM's share of exact exchange falls from 100% at short range to 22% at long range, which is the inverse of the crystal's electronic permittivity, and is half way between at 0.3 Å. Where a band edge is made of d levels whose shell isn't full, DD-RSH-CAM's gap can be far too wide: by 1 to 3 eV in the monoxides from MnO to NiO (Liu et al., 2020, J. Phys.: Condens. Matter 32, 015502). In our tests it is 0.7 eV too wide in TiO₂, whose shell is empty, and in LiCoO₂, whose cobalt has no moment, it is 6.5 eV where HSE06 gives 4.2.", "At each structure's end our DFT code searched for a lower electronic state, with the net spin free. The atoms were held in that search, so it can miss a state that is lower only once they have moved. For the states that count it found none more than 0.03 eV lower.", "With r²SCAN, VASP also relaxed the states that are stable or nearly so in a larger supercell, of 144 atoms whose images lie 13.7 Å apart, and corrected them likewise. That changed their energies by −0.02 eV at +1, −0.04 eV at 0 and −0.08 eV at −1. DD-RSH-CAM wasn't run in that cell, and its energies at those charges are given the same changes. Any other charge takes the change of the nearest one that was repeated.", "As the Fermi level rises through the gap, the defect's charge goes from +1 to −1. (+1/−1) lies 4.32 eV above the valence-band top and 2.21 eV below the conduction-band bottom. It takes more than one electron at once (negative U), and there the charge 0 lies 0.54 eV higher.", "Counting from the valence-band top, the study from r²SCAN's energies, in HSE06's gap of 5.3 eV, has (+1/−1) at 3.35 eV. That puts (+1/−1) 1.94 eV below HSE06's conduction-band bottom.", "At a charge of +1, it has 6 O at 1.99 Å, where Hf had 6 O at 2.10 Å. At a charge of −1, it has 6 O at 2.19 to 2.27 Å, where Hf had 6 O at 2.10 Å.", "The defect's own relaxation in DD-RSH-CAM gained 0.03 eV at +1, 0.02 eV at 0 and 0.00 eV at −1."]}, "run_times": ["HSE06 single point, with a search for lower states, in our DFT code, 2 runs (72 atoms): 493 to 620 s each on 8 vCPUs (AMD EPYC, Intel Xeon).", "HSE06 relaxation, with a search for lower states, in our DFT code, 4 runs (72 atoms): 308 to 670 s each on 8 vCPUs (AMD EPYC, Intel Xeon).", "HSE06 band edges of the host in our DFT code (6 atoms): 9 s on 16 vCPUs (AMD EPYC).", "HSE06 relaxation of the host's own cell in our DFT code (6 atoms): 38 s on 8 vCPUs (Intel Xeon).", "HSE06 band edges of the host in our DFT code (6 atoms): 15 s on 8 vCPUs (AMD EPYC).", "DD-RSH-CAM single point, with a search for lower states, in our DFT code (72 atoms): 762 s on 8 vCPUs (AMD EPYC).", "DD-RSH-CAM relaxation, with a search for lower states, in our DFT code, 4 runs (72 atoms): 475 to 3,127 s each on 8 vCPUs (AMD EPYC, Intel Xeon).", "DD-RSH-CAM band edges of the host in our DFT code (6 atoms): 15 s on 16 vCPUs (AMD EPYC).", "DD-RSH-CAM relaxation of the host's own cell in our DFT code (6 atoms): 37 s on 8 vCPUs (AMD EPYC).", "DD-RSH-CAM band edges of the host in our DFT code (6 atoms): 45 s on 8 vCPUs (Intel Xeon).", "HSE06 single point of a reference in our DFT code, 2 runs (2 atoms): 36 to 61 s each on 8 vCPUs (AMD EPYC).", "r²SCAN single point, with a search for lower states, in our DFT code, 3 runs (72 atoms): 49 to 77 s each on 8 vCPUs (AMD EPYC, Intel Xeon).", "r²SCAN single point of a reference in our DFT code, 2 runs (2 atoms): 5 to 7 s each on 8 vCPUs (AMD EPYC).", "G₀W₀ of the host in our DFT code (6 atoms): 7 s on 16 vCPUs (AMD EPYC).", "G₀W₀ of a doped supercell in our DFT code, 2 runs (72 atoms): 167 to 175 s each on 16 vCPUs (Intel Xeon)."]}